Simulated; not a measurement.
{"material": "amorphous SiO₂/largely crystalline HfO₂ with an oxide layer of 75% La and 25% Ac", "family": "dipole layers between amorphous silica and largely crystalline hafnia", "design": {"dopant": "Ac", "codopant": "La", "share": 75}, "added_cations_1e14_per_cm2": {"Ac": 1.81, "La": 5.44}, "method": "Learned potentials made this structure. NEP89 quenched the two films, and PET-MAD relaxed them, and then, with every mass set to 25 u, melted the middle of the stack at 5000 K, held it at 3200 K for 4.5 ps, cooled it to 1400 K in 9 ps and then to 100 K, and relaxed it. r²SCAN at 500 eV (PAW, Γ point, dipole correction) then relaxed it for up to 12 steps, towards 0.12 eV/Å. Atoms tagged 0 stayed where the potentials put them, and those tagged 2 moved as one body. The undoped stacks' and crystalline oxides' values were calculated beforehand in the DFT code, with the same PAW files. A threshold shift is the vacuum step of a blank, which is the same stack with a layer of HfO₂, less this stack's.", "check_against_measurements": "This method missed its check: for six elements, differences between mean shifts were 0.32 V off, where 0.25 was allowed and predicting no change gives 0.44. That supports a large change's direction, and not its size. The other quantities are unchecked. No measured shift was compared for Ac.", "limits": "There is no silicon channel, gate metal or fixed charge, and the layer was put at the interface by hand. The potentials have no explicit long-range electrostatics. PET-MAD's energies favour large dipoles more than r²SCAN's do, so it probably exaggerates differences between layers. The slab's free faces can set its gap. The melt's height is fixed by an assumed volume for each oxide, which the added thickness mostly repeats.", "note": "This is one small glass. Its step scatters from glass to glass by 0.6 to 1.2 V, depending on the layer, so only the mean of many is a prediction. A state's shares are as the DFT code divides it among the atoms, and another division would give other shares.", "zero_of_the_shifts": "The blank only adds HfO₂ to HfO₂, which should shift nothing, yet its vacuum step lies 0.26 ± 0.05 V from that of the stack with no layer, for an unknown cause. So the zero of these shifts is unsure by about that much, and those from the blank were mostly more negative than the measured ones.", "threshold_shift_of_all_cells_V": {"mean": -0.598, "standard_error": 0.068, "cells": 128, "mean_from_the_stack_with_no_layer": -0.333}, "r2SCAN": {"vacuum_step_hafnia_less_silica_eV": -1.333, "slab_gap_eV": 4.025, "highest_filled_state_shares": {"O": 0.93, "Si": 0.01, "Hf": 0.02, "La": 0.04, "Ac": 0.01}, "lowest_empty_state_shares": {"O": 0.39, "Si": 0.0, "Hf": 0.61, "La": 0.0, "Ac": 0.0}, "threshold_shift_V": -0.37, "largest_force_left_eV_per_angstrom": 0.067, "dopants": {"Ac": {"effective_coordination_number": 5.2, "oxygen_bond_angstrom": 2.511, "share_of_its_oxygens_on_Si": 0.5, "share_of_its_oxygens_on_Hf": 0.33}, "La": {"effective_coordination_number": 5.1, "oxygen_bond_angstrom": 2.403, "share_of_its_oxygens_on_Si": 0.24, "share_of_its_oxygens_on_Hf": 0.72}}, "Si_O_Si_bridges": 43, "oxygens_on_one_Si": 10, "O_O_bonds": 0}, "structure_from_the_learned_potentials": {"cell_angstrom": [10.5, 10.5, 30.0], "elements": "O O O O O Si Si Si Si O Si Si O O O O O O O O Si Si O O Si Si O O O O Si O O Si Si O O Si O O Si Si Si Si O Si O O O O O O Si Si O O O Si O O O O O Si O O O O O Si O O Hf O Hf Hf Hf Hf O O O O O O O O O O O Hf O O O O O O O O O O O O O O Hf Hf Hf O O O O O Hf Hf Hf O O O O O Hf Hf Hf Hf Hf Hf O Hf O Hf Hf O O O O O Hf Hf O O Hf O O O O La La O O La O La La O O O Ac La O O O O O Ac", "tags": "01101001111001001110010101100011110000111111101110000111000000000011100122111121112121122122212112121221121221212121121212212222112211112122211211111111111111111111", "positions_angstrom": [[1.5, 6.109, 8.765], [0.084, 1.958, 11.793], [10.374, 9.886, 11.996], [9.453, 1.032, 5.438], [10.242, 7.616, 13.121], [4.208, 8.184, 6.444], [9.647, 2.476, 6.233], [8.977, 9.237, 17.138], [0.302, 8.296, 11.791], [3.765, 9.461, 10.71], [8.174, 4.586, 9.6], [3.072, 6.487, 8.632], [7.533, 4.379, 8.135], [9.995, 4.426, 12.515], [8.498, 3.562, 5.82], [2.8, 2.696, 7.758], [2.449, 1.725, 10.085], [1.36, 3.948, 10.679], [4.292, 7.734, 12.606], [9.347, 2.106, 7.796], [7.524, 4.675, 6.548], [10.367, 3.565, 11.259], [7.769, 8.031, 7.877], [4.191, 3.845, 10.612], [6.704, 9.218, 7.907], [0.017, 6.712, 9.091], [9.454, 8.836, 18.7], [3.265, 4.152, 5.673], [8.193, 6.123, 6.164], [9.105, 8.671, 5.637], [2.755, 3.091, 10.957], [6.145, 0.976, 13.844], [9.276, 0.506, 9.918], [6.591, 1.368, 12.369], [9.963, 10.041, 5.95], [0.976, 9.902, 5.43], [5.645, 8.907, 6.722], [2.952, 1.328, 8.622], [5.765, 0.481, 11.264], [2.834, 2.624, 12.468], [4.935, 6.499, 13.528], [3.372, 8.007, 11.286], [9.556, 0.693, 11.482], [5.623, 4.226, 11.364], [9.098, 3.39, 10.232], [2.338, 2.895, 6.201], [8.172, 0.992, 12.217], [3.523, 6.839, 10.178], [6.818, 4.848, 10.443], [3.351, 7.867, 7.797], [0.69, 3.065, 6.069], [9.98, 10.101, 7.572], [4.397, 5.188, 6.312], [5.004, 10.264, 10.043], [5.947, 9.159, 9.34], [5.382, 5.35, 12.478], [5.934, 4.643, 6.108], [2.359, 10.478, 6.046], [3.961, 5.355, 7.88], [3.424, 9.337, 5.624], [2.252, 0.192, 7.678], [2.692, 1.472, 5.451], [4.458, 0.77, 8.886], [8.807, 7.499, 6.77], [10.143, 7.243, 7.634], [4.354, 6.725, 5.697], [0.033, 7.832, 10.267], [9.308, 5.749, 9.561], [6.289, 2.908, 12.014], [9.003, 0.622, 8.354], [7.481, 0.161, 7.924], [1.92, 8.222, 11.95], [3.972, 5.044, 24.141], [5.122, 3.293, 24.566], [8.289, 8.553, 20.486], [1.345, 2.058, 13.701], [0.364, 10.435, 19.132], [3.494, 8.507, 17.365], [10.372, 3.302, 24.57], [1.841, 10.241, 20.81], [4.505, 1.006, 19.399], [1.491, 3.283, 20.907], [2.68, 3.3, 24.516], [10.336, 10.219, 16.945], [5.442, 5.044, 22.752], [6.861, 3.285, 20.86], [9.247, 6.791, 20.41], [5.441, 8.546, 22.749], [10.368, 10.301, 24.564], [6.038, 10.26, 18.649], [7.926, 10.3, 24.515], [7.968, 8.55, 22.558], [5.443, 1.547, 22.747], [1.331, 3.746, 14.633], [2.677, 10.297, 24.512], [9.532, 10.294, 20.702], [9.383, 4.801, 18.667], [2.721, 1.552, 22.557], [9.61, 1.501, 18.837], [2.719, 8.551, 22.552], [0.232, 3.105, 17.023], [5.119, 10.296, 24.562], [5.117, 6.794, 24.564], [7.659, 10.138, 17.028], [5.621, 6.964, 19.33], [1.307, 10.302, 23.039], [2.954, 1.668, 20.432], [7.97, 5.048, 22.56], [10.368, 6.798, 24.566], [4.858, 9.899, 16.944], [7.925, 6.803, 24.515], [3.929, 3.491, 20.307], [6.56, 3.296, 23.04], [8.236, 1.574, 20.448], [1.31, 3.303, 23.041], [4.556, 6.85, 17.508], [7.084, 1.499, 18.727], [7.972, 1.552, 22.559], [6.876, 10.284, 20.76], [7.929, 3.3, 24.517], [2.642, 5.008, 20.485], [3.97, 8.545, 24.138], [9.22, 8.549, 24.143], [8.2, 5.016, 20.36], [6.556, 6.796, 23.04], [9.223, 5.048, 24.144], [2.676, 6.801, 24.508], [3.975, 1.546, 24.14], [1.512, 6.832, 20.857], [0.246, 3.274, 18.998], [6.558, 10.297, 23.04], [0.191, 8.551, 22.753], [4.933, 3.972, 16.733], [6.784, 6.844, 20.984], [2.766, 8.669, 15.585], [4.021, 5.81, 14.646], [9.224, 1.551, 24.144], [2.792, 8.367, 20.494], [0.193, 1.555, 22.753], [2.721, 5.046, 22.555], [1.305, 6.8, 23.037], [1.839, 8.687, 18.652], [10.247, 1.081, 14.495], [0.191, 5.05, 22.751], [1.671, 1.545, 18.924], [6.391, 5.568, 16.089], [5.556, 3.186, 18.757], [3.98, 6.547, 20.406], [6.116, 7.247, 14.343], [0.671, 9.422, 14.813], [4.437, 8.834, 19.379], [9.005, 2.024, 16.259], [2.705, 4.662, 16.214], [1.096, 6.291, 16.239], [2.451, 0.53, 14.31], [1.738, 4.838, 18.718], [4.604, 9.845, 14.419], [0.109, 6.689, 18.266], [9.357, 3.293, 20.625], [6.714, 5.343, 18.8], [6.958, 8.406, 18.887], [9.212, 7.912, 16.256], [8.208, 4.295, 15.574], [9.987, 5.563, 14.558]]}, "structure_after_r2SCAN": {"cell_angstrom": [10.5, 10.5, 30.0], "elements": "O O O O O Si Si Si Si O Si Si O O O O O O O O Si Si O O Si Si O O O O Si O O Si Si O O Si O O Si Si Si Si O Si O O O O O O Si Si O O O Si O O O O O Si O O O O O Si O O Hf O Hf Hf Hf Hf O O O O O O O O O O O Hf O O O O O O O O O O O O O O Hf Hf Hf O O O O O Hf Hf Hf O O O O O Hf Hf Hf Hf Hf Hf O Hf O Hf Hf O O O O O Hf Hf O O Hf O O O O La La O O La O La La O O O Ac La O O O O O Ac", "tags": "01101001111001001110010101100011110000111111101110000111000000000011100122111121112121122122212112121221121221212121121212212222112211112122211211111111111111111111", "positions_angstrom": [[1.5, 6.109, 8.765], [0.019, 1.892, 11.846], [10.253, 9.816, 11.988], [9.453, 1.032, 5.438], [10.294, 7.528, 13.138], [4.208, 8.184, 6.444], [9.647, 2.476, 6.233], [8.936, 8.916, 17.251], [0.247, 8.255, 11.782], [3.933, 9.414, 10.886], [8.186, 4.49, 9.606], [3.072, 6.487, 8.632], [7.533, 4.379, 8.135], [9.83, 4.448, 12.417], [8.498, 3.562, 5.82], [2.8, 2.696, 7.758], [2.416, 1.672, 10.086], [1.37, 3.874, 10.798], [4.034, 7.514, 12.741], [9.347, 2.106, 7.796], [7.524, 4.675, 6.548], [10.342, 3.503, 11.28], [7.769, 8.031, 7.877], [4.189, 3.713, 10.741], [6.704, 9.218, 7.907], [-0.009, 6.67, 9.088], [9.378, 8.467, 18.813], [3.265, 4.152, 5.673], [8.193, 6.123, 6.164], [9.105, 8.671, 5.637], [2.74, 2.972, 11.056], [6.03, 0.702, 13.794], [9.227, 0.493, 9.923], [6.535, 1.294, 12.417], [9.963, 10.041, 5.95], [0.976, 9.902, 5.43], [5.645, 8.907, 6.722], [2.952, 1.328, 8.622], [5.856, 0.623, 11.102], [2.766, 2.413, 12.537], [4.721, 6.264, 13.619], [3.353, 7.964, 11.324], [9.472, 0.643, 11.497], [5.63, 4.121, 11.464], [9.145, 3.291, 10.174], [2.338, 2.895, 6.201], [8.127, 0.975, 12.273], [3.535, 6.838, 10.173], [6.836, 4.632, 10.488], [3.351, 7.867, 7.797], [0.69, 3.065, 6.069], [9.98, 10.101, 7.572], [4.397, 5.188, 6.312], [5.031, 10.265, 10.045], [5.94, 9.142, 9.327], [5.415, 5.351, 12.472], [5.934, 4.643, 6.108], [2.359, 10.478, 6.046], [3.961, 5.355, 7.88], [3.424, 9.337, 5.624], [2.252, 0.192, 7.678], [2.692, 1.472, 5.451], [4.458, 0.77, 8.886], [8.807, 7.499, 6.77], [10.143, 7.243, 7.634], [4.354, 6.725, 5.697], [-0.094, 7.763, 10.281], [9.305, 5.664, 9.516], [6.239, 2.878, 12.296], [9.003, 0.622, 8.354], [7.481, 0.161, 7.924], [1.861, 8.301, 11.798], [3.921, 4.637, 24.294], [5.071, 2.886, 24.719], [8.228, 8.168, 20.622], [1.255, 1.728, 13.695], [0.299, 10.06, 19.269], [3.443, 8.145, 17.512], [10.321, 2.896, 24.723], [1.773, 9.839, 20.968], [4.446, 0.609, 19.581], [1.423, 2.896, 21.062], [2.629, 2.894, 24.67], [10.293, 9.904, 17.094], [5.392, 4.637, 22.905], [6.798, 2.89, 21.013], [9.166, 6.4, 20.526], [5.391, 8.139, 22.902], [10.318, 9.895, 24.718], [5.976, 9.874, 18.801], [7.876, 9.893, 24.668], [7.918, 8.143, 22.711], [5.392, 1.14, 22.9], [1.011, 3.39, 14.637], [2.626, 9.89, 24.665], [9.469, 9.903, 20.837], [9.317, 4.372, 18.826], [2.67, 1.146, 22.71], [9.566, 1.156, 18.996], [2.669, 8.144, 22.706], [0.363, 2.758, 17.207], [5.068, 9.889, 24.715], [5.066, 6.387, 24.718], [7.597, 9.779, 17.175], [5.566, 6.564, 19.452], [1.257, 9.895, 23.192], [2.897, 1.265, 20.589], [7.92, 4.641, 22.713], [10.317, 6.392, 24.719], [4.78, 9.56, 17.132], [7.875, 6.396, 24.668], [3.854, 3.09, 20.457], [6.51, 2.89, 23.193], [8.171, 1.197, 20.595], [1.26, 2.896, 23.194], [4.518, 6.49, 17.618], [7.016, 1.121, 18.892], [7.921, 1.145, 22.712], [6.819, 9.884, 20.93], [7.878, 2.893, 24.67], [2.585, 4.629, 20.634], [3.919, 8.138, 24.291], [9.169, 8.142, 24.296], [8.123, 4.62, 20.496], [6.506, 6.389, 23.194], [9.172, 4.642, 24.297], [2.625, 6.394, 24.661], [3.924, 1.139, 24.294], [1.454, 6.428, 21.032], [0.212, 2.896, 19.204], [6.508, 9.891, 23.193], [0.141, 8.144, 22.906], [4.698, 3.545, 16.885], [6.708, 6.432, 21.128], [2.698, 8.348, 15.752], [3.894, 5.323, 14.623], [9.173, 1.144, 24.297], [2.718, 7.965, 20.634], [0.142, 1.148, 22.906], [2.67, 4.639, 22.708], [1.255, 6.393, 23.19], [1.77, 8.271, 18.794], [10.174, 0.768, 14.561], [0.141, 4.643, 22.904], [1.624, 1.149, 19.088], [6.091, 5.111, 16.093], [5.47, 2.792, 18.9], [3.916, 6.145, 20.519], [5.778, 7.066, 14.552], [0.646, 9.134, 14.928], [4.374, 8.435, 19.54], [9.08, 1.813, 16.333], [2.429, 4.148, 16.321], [0.967, 5.873, 16.329], [2.362, 0.223, 14.359], [1.672, 4.49, 18.874], [4.591, 9.551, 14.573], [0.008, 6.3, 18.351], [9.296, 2.91, 20.822], [6.633, 4.928, 18.928], [6.889, 8.021, 19.044], [9.198, 7.624, 16.323], [8.089, 3.975, 15.687], [9.81, 5.382, 14.562]]}, "run_times": ["melt and quench of 2 cells with the learned potential PET-MAD, 64 runs (164 atoms): 1,995 to 6,386 s each on 4 vCPUs (AMD EPYC, Intel Xeon).", "r²SCAN relaxation, 128 runs (164 atoms): 280 to 3,078 s each on 16 vCPUs (AMD EPYC, Intel Xeon).", "HSE06 single point, 4 runs (164 atoms): 790 to 1,304 s each on 16 vCPUs (AMD EPYC, Intel Xeon)."]}